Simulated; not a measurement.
{"formula": "K2AcSbTe4", "space_group": "P2/m", "property": "effective masses", "method": {"name": "r²SCAN+rVV10 without spin–orbit coupling or phonons, as the bare bands' conductivity masses, averaged over each edge's carriers at 300 K", "program": "The DFT code and BoltzTraP2 26.3.1", "known_error": "In our tests against HSE06 with spin–orbit coupling, r²SCAN's mean masses were 8% off for the electrons of 12 semiconductors and 13% off for the holes of nine, which were mostly too light."}, "notes": ["A carrier's mass is the harmonic mean over directions.", "The distance to the next band is the least at one k-point, among the states within 0.1 eV of the edge.", "Spin–orbit coupling on its heavy atoms can change the masses markedly.", "Coordinates of k are in the reciprocal axes of the conventional cell.", "The remaining notes are on the crystal's structure and ground state.", "The gap in r²SCAN+rVV10 is typically 20 to 30% too narrow, by our tests.", "With spin–orbit coupling a gap in r²SCAN+rVV10 is usually too narrow, so it needn't be nearer the real one than the gap without."], "caution": "Some of these results are doubtful; see the notes after them.", "structure": {"cell": {"a": 8.08, "b": 4.645, "c": 8.559, "beta": 108.24}, "sites": [["K", "1a", 0, 0, 0], ["K", "1e", 0.5, 0.5, 0], ["Ac", "1f", 0, 0.5, 0.5], ["Sb", "1g", 0.5, 0, 0.5], ["Te", "2m", 0.2583, 0, 0.723], ["Te", "2n", 0.2788, 0.5, 0.2868]], "relaxed_in": "r²SCAN+rVV10", "starting_structure": "a calculated one from the Alexandria database"}, "values": {"electron_mass_mₑ": 0.28, "electron_masses_by_direction_mₑ": {"along b": 0.14, "at 8° from the normal to the bc plane": 0.46, "at 8° from c": 0.59}, "electron_density_of_states_mass_mₑ": 0.37, "effective_density_of_conduction_states_at_300_K_per_cm3": 5.7e+18, "conduction_bottom_at": "zone-boundary point k = (0.5, 0, 0)", "distance_to_the_next_conduction_band_eV": 0.92, "hole_mass_mₑ": 0.97, "hole_masses_by_direction_mₑ": {"at 5° from a": 0.47, "along b": 1.6, "at 5° from the normal to the ab plane": 3.1}, "hole_density_of_states_mass_mₑ": 1.5, "effective_density_of_valence_states_at_300_K_per_cm3": 4.7e+19, "valence_top_at": "zone-boundary point k = (0, 0.5, 0)", "distance_to_the_next_valence_band_eV": 0.35}, "ground_state": {"method": "r²SCAN+rVV10", "program": "dft", "energy_above_hull_meV_per_atom": 29, "magnetic_order": "none"}, "notes_on_the_results": {"notes": ["With spin–orbit coupling the valence top is at Γ, so the holes' masses may differ from these."]}, "run_times": {"this_property": ["r²SCAN+rVV10 single point with band energies (8 atoms, 32 k-points, bands at 52 k-points): 43 s on 4 vCPUs (Intel Xeon).", "r²SCAN+rVV10 single point with band energies, 5 runs (8 atoms, 32 k-points): from 19 s (bands at 277 k-points) to 47 s (bands at 320 k-points) on 16 vCPUs, summing to 2.6 min.", "BoltzTraP2, band interpolation and Boltzmann transport (8 atoms, 4 bands, 807 irreducible k-points): 21 s on 4 vCPUs (AMD EPYC).", "Together these used 46 vCPU-minutes."]}}